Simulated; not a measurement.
{"formula": "RbCeSe2", "space_group": "R-3m", "property": "refractive index and optical absorption", "method": {"name": "r²SCAN+rVV10 by independent particles, moved to HSE06's gap, without excitons, local fields, phonons or spin–orbit coupling", "program": "dft", "known_error": "We have no test on magnets, and in our tests on 54 other crystals with direct gaps over 1.2 eV, it missed the refractive index measured below the gap by 3% on average."}, "notes": ["Spin–orbit coupling, which is left out, splits a partly filled f shell, and may change the gap and this spectrum markedly.", "The onsets share the error of HSE06's gap. We have no test on such magnets, and in our tests on 44 magnetic insulators of 3d metals HSE06 missed the measured gap by 0.7 eV on average.", "The remaining notes are on the crystal's structure and ground state.", "r²SCAN leaves the 4f electron of trivalent Ce at the Fermi level, which can make an insulator a metal. A partly filled 4f shell has several states in r²SCAN, and a calculation can end in one that is up to 0.1 eV per atom above the lowest.", "r²SCAN+rVV10 can choose the wrong magnetic order, or give one to a crystal that really has none."], "caution": "Some of these results are doubtful; see the notes after them.", "structure": {"cell": {"a": 4.394, "c": 23.62}, "sites": [["Rb", "3a", 0, 0, 0], ["Ce", "3b", 0, 0, 0.5], ["Se", "6c", 0, 0, 0.2343]], "relaxed_in": "r²SCAN+rVV10", "starting_structure": "a measured one from the Crystallography Open Database"}, "values": {"refractive_index_at_long_wavelengths": 2.05, "electronic_permittivity": 4.22, "refractive_index_at_589_nm": 2.12, "refractive_index_at_589_nm_by_polarisation": {"across c": 2.15, "along c": 2.04}, "birefringence_at_long_wavelengths": 0.096, "birefringence_at_589_nm": 0.113, "abbe_number": 23, "onset_of_direct_absorption_at_1_per_μm_eV": 3.18, "onset_above_band_gap_eV": 0.15, "onset_of_direct_absorption_at_10_per_μm_eV": 5.05, "direct_absorption_at_589_nm_per_μm": 0, "efficiency_of_an_ideal_solar_cell_0.5_μm_thick_by_direct_absorption_percent": 2.2}, "ground_state": {"method": "r²SCAN+rVV10", "program": "dft", "energy_above_hull_meV_per_atom": 0, "magnetic_order": "antiferromagnetic", "kind_of_order_is_decided_in_this_method": false}, "notes_on_the_results": {"notes": ["Every transition is moved up by 2.16 eV, which makes the least direct gap 3.15 eV, as in HSE06. The band gap in HSE06 is 3.03 eV, and without phonons nothing is absorbed between the two.", "The transition across r²SCAN+rVV10's least direct gap is forbidden or nearly so: its Kane energy 2|p|²/m is under 0.01 eV. No transition at that point up to 3.0 eV higher has a mean Kane energy of 1 eV.", "Some polarisation reaches 1 per μm at 3.16 eV, and at 3.68 eV all of them do, a spread of 0.52 eV. By axis, it is first reached at 3.17 eV across c and 3.67 eV along c. In between, the strongest absorption falls back to 1.1 per μm, at 3.42 eV.", "Up to 10 eV, the mean ε₂, smoothed, has peaks of 0.20 at 3.8 eV, 6.6 at 5.8 eV and 7.7 at 8.6 eV.", "Sunlight (AM1.5G) offers 1.7 mA/cm² above the band gap of 3.03 eV, of which a film 500 nm thick on a mirror, with no reflection at its front, absorbs 0.9 by direct transitions. With only the radiative loss of a perfect absorber with that gap, a film's efficiency would be 2.2%. That is as uncertain as the absorption near the edge.", "The shift exceeds the gap that it corrects, so the strength of the absorption near the edge is uncertain. Where that absorption is strong, the index is uncertain too, even at long wavelengths. In a magnet one shift for all transitions is crude, and those within an ion's own shell, which colour many such crystals, are missing. r²SCAN+rVV10 misplaces the f levels of Ce, so the transitions from or to them are unreliable.", "The order of its spins splits polarisations that the given structure makes alike, so the spread of the onsets is unsure, and the birefringence may owe something to that order.", "The remaining notes are on the crystal's structure and ground state.", "The magnetic order is undecided, since the lowest states are too close to rank with confidence.", "Beside the open 4f shell of trivalent Ce, the gap in r²SCAN+rVV10 usually opens at the 4f levels, and one of this size was typically a third of HSE06's in our tests."]}, "run_times": {"this_property": ["HSE06 single point with band energies (8 atoms, 30 k-points, bands at 6 k-points, spin-polarised): 2.8 min on 16 vCPUs (AMD EPYC).", "r²SCAN+rVV10 single point with independent-particle optics, 2 runs (8 atoms, 196 k-points, spin-polarised): 32 s (1 k-point for the optics, 38 empty bands) and 5.9 min (70 empty bands) on 16 vCPUs (AMD EPYC).", "Together these used 2.5 vCPU-hours."]}}